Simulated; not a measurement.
{"formula": "Sr2PtGaN", "space_group": "P2_1/m", "property": "plasma frequency and Fermi velocity", "method": {"name": "r²SCAN", "program": "The DFT code and BoltzTraP2 26.3.1", "known_error": "In our tests on 28 metals, its plasma frequencies missed the measured ones by 13% in the median and were mostly too high, most of all in the magnets Fe and FeSn, at 1.7 and 2.6 times the measured."}, "notes": ["BoltzTraP2 interpolated the bands from 5056 irreducible k-points. The sums over the Fermi surface are at 300 K, without spin–orbit coupling. The plasma frequency is Drude's, unscreened. All electrons are taken to have one mean free path λ, which isn't calculated. Correlations that make electrons heavier are left out."], "structure": {"cell": {"a": 6.728, "b": 4.126, "c": 8.676, "beta": 109.24}, "sites": [["Sr", "2e", 0.1667, 0.25, 0.3737], ["Sr", "2e", 0.2126, 0.25, 0.9687], ["Pt", "2e", 0.6678, 0.25, 0.3033], ["Ga", "2e", 0.5277, 0.25, 0.7336], ["N", "2e", 0.8214, 0.25, 0.8296]], "relaxed_in": "r²SCAN", "starting_structure": "a calculated one from the Alexandria database"}, "values": {"plasma_frequency_eV": 2.91, "rms_fermi_velocity_1e5_m_per_s": 4.93, "resistivity_times_mean_free_path_1e-16_ohm_m2": 32.0, "lowest_plasma_frequency_eV": 1.79, "highest_plasma_frequency_eV": 4.21, "resistivity_times_mean_free_path_along_best_axis_1e-16_ohm_m2": 18.0, "resistivity_times_mean_free_path_along_worst_axis_1e-16_ohm_m2": 58.9}, "ground_state": {"method": "r²SCAN", "program": "dft", "energy_above_hull_meV_per_atom": 55, "magnetic_order": "none"}, "notes_on_the_results": {"notes": ["The plasma frequency is 4.21 eV along b, 2.10 at 18° from a and 1.79 at 18° from the normal to the ab plane, with a root mean square of 2.91. On their own k-mesh, these sums have 0.30 states per eV and atom at the Fermi level.", "The resistivity times λ is 18.0 × 10⁻¹⁶ Ω m² along b, 47.4 at 14° from [10−1] and 58.9 along [101], with a harmonic mean of 32.0."]}, "run_times": {"this_property": ["r²SCAN single point with band energies, 11 runs (10 atoms, 200 k-points): from 12 s (bands at 95 k-points) to 50 s (bands at 1,685 k-points) on 16 vCPUs, summing to 4.5 min.", "BoltzTraP2, band interpolation and Boltzmann transport, 4 runs (10 atoms, 4 bands): from 4 s (95 irreducible k-points) to 13 s (1,826 irreducible k-points) on 4 vCPUs (AMD EPYC), summing to 26 s.", "BoltzTraP2, band interpolation and Boltzmann transport (10 atoms, 4 bands, 5,056 irreducible k-points): 64 s on 32 vCPUs (AMD EPYC).", "Together these used 1.8 vCPU-hours."]}}